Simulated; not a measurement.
{"formula": "HgNiF2", "space_group": "Fdd2", "property": "magnetic ground state among collinear orders", "method": {"name": "r²SCAN+U (U = 2.4 eV on Ni)", "program": "dft", "known_error": "On oxides and halides with a U in our tests, it told rightly whether a magnet has a net moment or is an antiferromagnet in 158 of 184, missed measured ordered moments by 0.3 μB on average, and gave an order to 10 of 11 that really have none. Its competing phases and elements may have used any of our builds. Put on one zero, their energies agreed within 0.13 meV per atom in nine of ten, but about one magnetic run in fifty ended in another state."}, "notes": ["The moments are spins alone, and a site's is that within a sphere whose radius is about 0.4 of its atom's shortest bond.", "The values with spin–orbit coupling rest on a further run, with no atom moved and the spins started along c. All the others leave it out.", "In our tests on five chlorides and bromides, the gap in r²SCAN with a U was up to 1.5 eV too narrow. We have tested no fluoride, whose gap may be several eV too narrow.", "With a U, an order of the d orbitals can distort a crystal far more than it really does."], "caution": "Some of these results are doubtful; see the notes after them.", "values": {"magnetic_order": "antiferromagnetic", "kind_of_order_is_decided_in_this_method": true, "net_moment_μB_per_formula_unit": 0.0, "site_moments_μB": {"Ni": [1.69, -1.69]}, "with_spin_orbit": {"sizes_of_spin_moments_μB": {"Ni": 1.69}}, "without_it_on_the_same_k_points": {"sizes_of_spin_moments_μB": {"Ni": 1.69}}, "list_of_orders": [{"order": "the ground state's order (spins opposed in all of the Ni–Ni pairs at 3.58 Å, all at 7.16 Å and all at 7.47 Å)", "energy_meV_per_magnetic_atom": -7.3}, {"order": "spins opposed in 3/4 of the Ni–Ni pairs at 3.58 Å, 3/4 at 7.16 Å and 1/4 at 7.47 Å", "energy_meV_per_magnetic_atom": -6.7}, {"order": "spins opposed in 3/4 of the Ni–Ni pairs at 3.58 Å, 1/4 at 7.16 Å and 3/4 at 7.47 Å", "energy_meV_per_magnetic_atom": -6.7}, {"order": "spins opposed in 3/4 of the Ni–Ni pairs at 3.58 Å, 1/4 at 7.16 Å and 1/4 at 7.47 Å", "energy_meV_per_magnetic_atom": -6.6}, {"order": "parallel spins", "energy_meV_per_magnetic_atom": 0}]}, "structure": {"cell": {"a": 8.811, "b": 9.292, "c": 6.455}, "sites": [["Hg", "8a", 0, 0, 0], ["Ni", "8a", 0, 0, 0.4154], ["F", "16b", 0.1229, 0.3276, 0.8888]], "relaxed_in": "r²SCAN+U (U = 2.4 eV on Ni)", "starting_structure": "a calculated one from the Alexandria database"}, "ground_state": {"method": "r²SCAN+U", "program": "dft", "energy_above_hull_meV_per_atom": 256}, "notes_on_the_results": {"notes": ["By their coarse meshes of k-points, the list's energies can be several meV off.", "The crystal's relaxation began in space group I-42d with 8 atoms in the primitive cell, and didn't keep that symmetry.", "Spins are opposed in all of the Ni–Ni pairs at 3.59 Å. The spins form alternating (010) layers, 2.3 Å apart. In the usual tetragonal axes of the undistorted crystal, they are (110) layers.", "This is the lowest state found from 16 collinear starts. The list's distances and energies, per Ni, are from rougher runs with fewer k-points, on the structure relaxed from parallel spins. With the two compared states relaxed and with the full k-points, this state lies 8.5 meV per Ni below parallel spins. The list leaves out further states, from −5.1 up.", "The electrons with a U may settle in several states, and this is the lowest that a search found in this cell. The orbitals with a U have less symmetry than the starting structure, and the atoms were free to follow. A run that starts from free atoms' orbitals, with high parallel spins, ends instead in a metal. Before DFT's relaxation, which may have begun from a structure that a learned potential had relaxed, that lies 228 meV per atom above the lowest state that a search of the orbitals finds."]}}